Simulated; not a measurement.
{"formula": "Na4EuGe2S6", "space_group": "C2", "property": "band gap", "method": {"name": "HSE06, without phonons or spin–orbit coupling", "program": "our DFT code", "known_error": "In our tests on three rock-salt chalcogenides of divalent europium, HSE06's gap was 1 to 1.5 eV narrower than the measured one, and we have no test on its other compounds."}, "notes": ["The least direct gap is taken within one spin.", "With divalent europium this gap depends on the code: VASP's is usually about 0.3 eV narrower than our DFT code's.", "HSE06's band edges were sought on its k-mesh, at points where the ground state's bands lie at or near their edges, and where its own levels pointed to a narrower gap. So a place that symmetry doesn't fix is usually taken from those bands, and is only rough.", "HSE06 with spin–orbit coupling isn't set up here for magnets.", "Coordinates of k are in the reciprocal axes of the conventional cell.", "The remaining notes are on the crystal's structure and ground state.", "r²SCAN can make the volume of a compound of divalent Eu 5% too small.", "r²SCAN puts europium's filled 4f states too high, so the real gap may be much wider than r²SCAN's.", "r²SCAN can choose the wrong magnetic order, or give one to a crystal that really has none."], "caution": "The crystal's structure or ground state is in some doubt; see the notes after the results.", "structure": {"cell": {"a": 6.834, "b": 11.794, "c": 7.686, "beta": 107.12}, "sites": [["Na", "2a", 0, 0, 0], ["Na", "2a", 0, 0.3201, 0], ["Na", "2a", 0, 0.646, 0], ["Na", "2b", 0, 0.1557, 0.5], ["Eu", "2b", 0, 0.4876, 0.5], ["Ge", "4c", 0.0525, 0.8223, 0.6632], ["S", "4c", 0.2283, 0.8237, 0.2468], ["S", "4c", 0.2367, 0.6648, 0.7509], ["S", "4c", 0.2417, 0.9778, 0.7513]], "relaxed_in": "r²SCAN", "starting_structure": "a guess, made by putting other elements into another crystal's structure, and relaxing or resizing it with learned potentials"}, "values": {"band_gap_eV": 2.52, "gap_type": "between opposite spins", "valence_top_at": "Γ", "conduction_bottom_at": "near k = (0.64, 0, −0.07)", "least_direct_gap_eV": 2.56, "least_direct_gap_at": "zone-boundary point k = (0, 0, 0.5)", "band_gap_with_spin_orbit_eV": null}, "measured": ["Measured on Na8Eu2(Ge2S6)2 (monoclinic): band gap 2.15 eV."], "ground_state": {"method": "r²SCAN", "program": "our DFT code", "energy_above_hull_meV_per_atom": 0, "band_gap_eV": 0.78, "magnetic_order": "ferromagnetic", "kind_of_order_is_decided_in_this_method": false}, "notes_on_the_results": {"notes": ["The valence top is in the majority spin, and the conduction bottom in the other.", "The remaining notes are on the crystal's structure and ground state.", "The magnetic order is undecided, since the lowest states are too close to rank with confidence."]}, "run_times": {"this_property": ["Our DFT code, HSE06 single point with band energies (13 atoms, 3×3×3 k-mesh, bands at 8 k-points, spin-polarised): 70 s on 16 vCPUs (Intel Xeon)."]}}